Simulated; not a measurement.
{"formula": "CdBeSe2", "space_group": "P-4m2", "property": "Bader charges", "method": {"name": "r²SCAN, with Bader's analysis of the density", "program": "our DFT code", "known_error": "In our tests on over 100 crystals, our DFT code's and VASP's mean charges of an element differed by 0.01 e in the median, and by about 0.3 e at most, in perchlorates, where our DFT code's match a calculation with all the electrons."}, "notes": ["A Bader charge is not an oxidation state: in a salt it's usually smaller, and in an alloy it also counts how the atoms share the space.", "Our own script averages the atoms' charges, and gives any maximum of the density on a bond between two like atoms of a non-metal or metalloid to those atoms.", "The remaining notes are on the crystal's structure and ground state.", "The gap in r²SCAN is typically 20 to 30% too narrow, by our tests."], "values": {"mean_charges_e": {"Cd": 0.79, "Be": 1.64, "Se": -1.21}, "mean_basin_volumes_Å3": {"Cd": 21.1, "Be": 2.6, "Se": 33.1}}, "structure": {"cell": {"a": 3.912, "c": 5.873}, "sites": [["Cd", "1a", 0, 0, 0], ["Be", "1c", 0.5, 0.5, 0.5], ["Se", "2g", 0, 0.5, 0.2974]], "relaxed_in": "r²SCAN", "starting_structure": "a calculated one from the Open Quantum Materials Database"}, "ground_state": {"method": "r²SCAN", "program": "our DFT code", "energy_above_hull_meV_per_atom": 78, "magnetic_order": "none"}, "run_times": {"this_property": ["Our DFT code, r²SCAN single point with Bader charges (4 atoms, 392 k-points): 9 s on 4 vCPUs (AMD EPYC)."]}}